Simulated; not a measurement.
{"subject": "a clean grain boundary", "material": "Au (fcc)", "boundary": "Σ29 (423)[11-2] symmetric tilt boundary", "method": "Plane-wave PAW DFT in our DFT code, at 0 K, without vibrations or spin–orbit coupling. The cell is a periodic bicrystal of 66 atoms, with two equivalent boundaries about 13 Å apart. r²SCAN relaxed its atoms (to 0.01 eV/Å, from a shaken start in place of the program's test for saddles) and its third vector, with the other two held at r²SCAN's bulk lattice. The boundary's energy is the bicrystal's excess over the perfect crystal, on the same k-points in the plane. The work of separation is the energy to part one boundary into two faces in the same repeat, so it has no plastic work and no larger reconstruction. The faces are as the cut leaves them, and may keep part of the boundary. r²SCAN relaxed the faces on a coarser mesh, and their energy is on the bicrystal's. The values in PBEsol and RPBE are single points on r²SCAN's structures, scaled evenly to each method's own bulk volume. The bicrystal's mesh has 72 k-points, a Gaussian smearing of 0.15 eV is extrapolated to none, and the smooth cutoff's middle is 450 eV in r²SCAN, 450 eV in PBEsol and 450 eV in RPBE. The search for lower electronic states was on for these energies.", "search": "Potentials only proposed the structures. 1,046 trials, many with annealing, varied the grains' slide and the boundary's number of atoms, in repeats of up to 2 coincidence cells. Most ran on the learned potential NEP89, and the learned potential PET-MAD ranked the best. The first two searches, which were independent, ended on the same energy. r²SCAN relaxed 5 candidates, and this is the lowest that ended soundly, or the simplest within 0.003 J/m² plus 0.7% of it. The cut is the weakest that the potential found among 52 flat and wavy ones.", "lab_check": "This sort missed its lab check, of clean boundaries in metals. The median of three of our higher-energy boundaries stood for a polycrystal. The energies were measured hot, and ours are at 0 K. Works of separation are unchecked.", "our_tests": "These are of samples from all our crystals. Of 62 boundaries searched again, about three times as long and from other seeds, 4 fell by 3 to 5% in energy and no other by over 1%. In 30, grains 1.7 times as thick changed the energy by 1.3% on average (at most 6.5%), and the excess volume by 0.03 Å (10% of its mean). Relaxing 13 again, with no symmetry and the program's own tolerances and test for saddles, left 12 within 0.5%, while one grain of the other transformed. On six, VASP's r²SCAN was within 3% of our DFT code's in the work of separation, and in the energy within 4%, or 0.003 J/m² for a twin of 0.02.", "geometry": {"relation": "The upper grain is the lower one turned by 180° about the boundary's normal.", "disorientation_deg": 46.4, "lower_grain's_directions": {"x": "[11-2]", "y": "[-7 11 2]"}, "r²SCAN_lattice_constants_A": [4.124, 4.124, 4.124], "in_series": ["symmetric tilt about [11-2], at 149.6° (the tilt angle, which is 0° on (1-10))"]}, "boundary_energy_J_m2": {"r²SCAN": 0.362, "PBEsol": 0.5, "RPBE": 0.288}, "work_of_separation_J_m2": {"r²SCAN": 1.6, "PBEsol": 1.77, "RPBE": 0.9}, "agreement": "The methods agree on the sign of the boundary's energy, and span 59% of r²SCAN's value. The methods agree on the sign of the work of separation, and span 54% of r²SCAN's value.", "r²SCAN_plain_faces": {"about": "r²SCAN relaxed the perfect crystal's slab, 14 Å thick or more and in its smallest repeat, at the flat cut on this plane that the potential found weakest. Where the grains' planes differ, it's the mean of their two slabs. The work to those faces is the work of that cleaving less the boundary's energy.", "work_of_cleaving_the_perfect_crystal_J_m2": 1.96, "work_of_separation_to_those_faces_J_m2": 1.6}, "r²SCAN_form": {"about": "A bond joins atoms within 3.52 Å. An atom is disturbed if its nearest shells, of twelve or more atoms, lie, as a root mean square, over a tenth of the shortest bond from their places in either grain. A hole's radius is the distance from its middle to the nearest nucleus. Counts are for one boundary.", "excess_volume_A3_per_A2": 0.36, "repeat_in_coincidence_cells": 1, "repeat's_area_A2": 45.8, "the_boundary's_plane_is": "a glide plane", "disturbed_atoms_per_nm2": 30.6, "net_bonds_missing_per_nm2": 21.8, "bonds_cut_in_separation_per_nm2": 26.2, "shortest_distances_A": {"bicrystal": {"Au–Au": 2.72}, "bulk": {"Au–Au": 2.92}}, "roomiest_hole's_radius_A": {"bicrystal": 2.33, "bulk": 2.06}}, "r²SCAN_sites": {"about": "The 8 most disturbed of the boundary's unlike sites, and then the bulk's.", "columns": ["element", "height_over_the_boundary_A", "in_each_repeat", "bonds", "shortest_bond_A", "mean_bond_A", "voronoi_volume_A3", "bader_charge_e"], "rows": [["Au", 0.61, 2, 9, 2.72, 2.8, 18.0, -0.04], ["Au", 0.57, 2, 11, 2.86, 2.97, 19.7, 0.0], ["Au", 1.85, 2, 11, 2.8, 2.91, 18.4, 0.0], ["Au", 1.52, 2, 11, 2.79, 2.9, 18.2, -0.01], ["Au", 1.25, 2, 10, 2.72, 2.87, 18.6, 0.0], ["Au", 2.14, 2, 11, 2.79, 2.93, 18.7, 0.0], ["Au", 2.63, 2, 11, 2.76, 2.92, 18.9, 0.0], ["Au", 3.14, 2, 12, 2.76, 2.92, 17.5, 0.0], ["Au", "bulk", null, 12, 2.92, 2.92, 17.5, 0.0]]}, "r²SCAN_other_forms": [{"repeat_in_coincidence_cells": 1, "boundary_energy_J_m2": 0.406, "excess_volume_A3_per_A2": 0.34}, {"repeat_in_coincidence_cells": 2, "boundary_energy_J_m2": 0.413, "excess_volume_A3_per_A2": 0.38}], "r²SCAN_structure": {"about": "The relaxed bicrystal, in Cartesian Å. One boundary lies at z = 13.00, and the other at about 0.", "cell": [[5.051, 0.0, 0.0], [1.684, 9.068, 0.0], [0.0, 0.0, 25.993]], "atoms": ["Au 1.26 0.58 0.57", "Au 3.81 2.01 0.61", "Au 5.46 8.36 1.25", "Au 2.89 6.95 1.52", "Au 5.46 5.48 1.85", "Au 2.94 4.17 2.14", "Au 5.55 2.74 2.63", "Au 2.94 1.34 3.14", "Au 2.13 9.02 3.43", "Au 4.61 7.57 3.86", "Au 2.08 6.17 4.19", "Au 4.62 4.76 4.54", "Au 2.11 3.39 4.94", "Au 4.65 1.95 5.36", "Au 2.11 0.55 5.77", "Au 6.33 8.21 6.12", "Au 3.79 6.80 6.50", "Au 1.25 5.39 6.88", "Au 3.78 3.98 7.23", "Au 1.25 2.58 7.64", "Au 3.79 1.15 8.06", "Au 2.96 8.85 8.46", "Au 5.49 7.43 8.80", "Au 2.96 6.04 9.14", "Au 5.45 4.58 9.57", "Au 2.96 3.19 9.86", "Au 0.35 1.79 10.37", "Au 2.96 0.36 10.85", "Au 2.12 8.12 11.15", "Au 4.69 6.65 11.48", "Au 2.11 5.24 11.75", "Au 2.09 2.52 12.39", "Au 4.63 3.96 12.43", "Au 5.47 8.49 13.56", "Au 2.93 7.05 13.60", "Au 1.27 0.71 14.24", "Au 3.85 2.12 14.52", "Au 1.27 3.59 14.84", "Au 3.80 4.90 15.14", "Au 1.19 6.32 15.62", "Au 3.80 7.72 16.13", "Au 4.60 0.05 16.42", "Au 2.12 1.50 16.86", "Au 4.65 2.89 17.19", "Au 2.12 4.31 17.54", "Au 4.63 5.68 17.94", "Au 2.09 7.11 18.36", "Au 4.63 8.51 18.77", "Au 0.41 0.86 19.12", "Au 2.95 2.27 19.49", "Au 5.48 3.68 19.87", "Au 2.95 5.09 20.22", "Au 5.49 6.49 20.63", "Au 2.95 7.92 21.05", "Au 3.77 0.22 21.45", "Au 1.24 1.64 21.80", "Au 3.77 3.03 22.13", "Au 1.29 4.49 22.56", "Au 3.78 5.88 22.86", "Au 6.39 7.28 23.37", "Au 3.78 8.70 23.85", "Au 4.62 0.95 24.15", "Au 2.04 2.41 24.47", "Au 4.62 3.82 24.74", "Au 4.65 6.55 25.39", "Au 2.10 5.11 25.43"]}, "run_times": ["search for the boundary's low forms, on the learned potential NEP89 (in LAMMPS) and the learned potential PET-MAD, 2 runs: 366 to 398 s each on 16 vCPUs (AMD EPYC).", "r²SCAN relaxation of the bulk, in our DFT code (1 atoms): 11 s on 16 vCPUs (AMD EPYC).", "r²SCAN relaxation of one form of the boundary, with single points of it and of the perfect crystal, in our DFT code, 3 runs (64 to 66 atoms): 273 to 889 s each on 16 vCPUs (AMD EPYC, Intel Xeon, Intel Xeon 6975P-C).", "r²SCAN relaxation of one form of the boundary, with single points of it and of the perfect crystal, in our DFT code (132 atoms): 651 s on 32 vCPUs (AMD EPYC 9755).", "r²SCAN relaxation of one form of the boundary, with single points of it and of the perfect crystal, in our DFT code (66 atoms): 20 s on one H100.", "r²SCAN single points of the bicrystal and the perfect crystal, in our DFT code, 3 runs (64 to 132 atoms): 30 to 47 s each on one H100.", "search for the weakest cut, on the learned potential PET-MAD (66 atoms): 80 s on 16 vCPUs (AMD EPYC).", "r²SCAN relaxation and single point of the cleaved cell, in our DFT code, 2 runs (37 to 66 atoms): 16 to 42 s each on one H100.", "PBEsol relaxation of the bulk, in our DFT code (1 atoms): 11 s on 16 vCPUs (AMD EPYC).", "PBEsol single points of the bicrystal and the perfect crystal, in our DFT code (66 atoms): 26 s on one H100.", "PBEsol single point of the cleaved cell, in our DFT code (66 atoms): 27 s on one H100.", "RPBE relaxation of the bulk, in our DFT code (1 atoms): 11 s on 16 vCPUs (AMD EPYC).", "RPBE single points of the bicrystal and the perfect crystal, in our DFT code (66 atoms): 27 s on one H100.", "RPBE single point of the cleaved cell, in our DFT code (66 atoms): 27 s on one H100.", "search for the perfect crystal's weakest flat cut, on the learned potential PET-MAD (37 atoms): 36 s on 8 vCPUs (AMD EPYC)."]}